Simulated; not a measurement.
{"formula": "ZnPdGaO4", "space_group": "C2/m", "property": "magnetic ground state among collinear orders", "method": {"name": "r²SCAN", "program": "dft", "known_error": "On oxides and halides that come out as metals without a U in our tests, it told rightly whether a magnet has a net moment or is an antiferromagnet in 25 of 44, and gave moments to 32 of 38 that have no magnetic order. Its competing phases and elements may have used one too. Put on one zero, their energies agreed within 0.13 meV per atom in nine of ten, but about one magnetic run in fifty ended in another state."}, "notes": ["The moments are spins alone, and a site's is that within a sphere whose radius is about 0.4 of its atom's shortest bond.", "A label such as O1 counts that element's sites, in the structure's order.", "Without a U, r²SCAN can turn an insulating oxide or halide with moments into a metal.", "r²SCAN can give a metal moments that are too large, or that the real one lacks, and can choose the wrong order."], "caution": "Some of these results are doubtful; see the notes after them.", "values": {"magnetic_order": "antiferromagnetic", "kind_of_order_is_decided_in_this_method": true, "net_moment_μB_per_formula_unit": 0.0, "site_moments_μB": {"Pd": [0.54, -0.54], "O1": [0.25, -0.25], "O2": [0.05, -0.05]}, "list_of_orders": [{"order": "the ground state's order (spins opposed in none of the Pd–Pd pairs at 3.07 Å, half at 5.13 Å and all at 6.05 Å)", "energy_meV_per_magnetic_atom": -7.6}, {"order": "spins opposed in half of the Pd–Pd pairs at 3.07 Å, half at 5.13 Å and all at 6.05 Å", "energy_meV_per_magnetic_atom": -5.7}, {"order": "parallel spins", "energy_meV_per_magnetic_atom": 0}, {"order": "spins opposed in half of the Pd–Pd pairs at 3.07 Å, half at 5.13 Å and none at 6.05 Å", "energy_meV_per_magnetic_atom": 7.1}, {"order": "spins opposed in all of the Pd–Pd pairs at 3.07 Å, half at 5.13 Å and all at 6.05 Å", "energy_meV_per_magnetic_atom": 11.2}]}, "structure": {"cell": {"a": 10.256, "b": 6.074, "c": 6.03, "beta": 125.04}, "sites": [["Zn", "4i", 0.3789, 0, 0.6223], ["Pd", "4e", 0.25, 0.25, 0], ["Ga", "2a", 0, 0, 0], ["Ga", "2c", 0, 0, 0.5], ["O", "4i", 0.2276, 0, 0.7138], ["O", "4i", 0.236, 0, 0.2144], ["O", "8j", 0.0091, 0.2236, 0.7611]], "relaxed_in": "r²SCAN", "starting_structure": "a calculated one from the Alexandria database"}, "ground_state": {"method": "r²SCAN", "program": "dft", "energy_above_hull_meV_per_atom": 84}, "notes_on_the_results": {"notes": ["By their coarse meshes of k-points, the list's energies can be several meV off.", "The crystal's relaxation began in space group Imma with 14 atoms in the primitive cell, and didn't keep that symmetry.", "Spins are parallel out to 3.04 Å, and opposed in all of the Pd–Pd pairs at 5.13 Å and in none at 5.21 Å.", "This is the lowest state found from ten collinear starts. The list's distances and energies, per Pd, are from rougher runs with fewer k-points, on the structure to which parallel spins first relaxed. With the two compared states relaxed and with the full k-points, this state lies 5.0 meV per Pd below parallel spins. The list leaves out further states, from +13.1 up.", "Parallel spins gain 15.3 meV per Pd by a distortion that changes the crystal's symmetry, to which an opposed order led, and the comparison allows for that."]}}